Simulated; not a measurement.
{"formula": "PbInSeI", "space_group": "R3m", "property": "relaxed structure and formation energy", "method": {"name": "r²SCAN+rVV10", "program": "dft"}, "notes": ["A learned potential took the relaxation's first steps, and DFT finished it. No distortion of lower symmetry was looked for, except any that an order of spins or orbitals brings, so the crystal may be unstable against one.", "The values with spin–orbit coupling rest on a further run, with no atom moved. All the others leave it out. In our tests on four compounds of Pb, formation energies lay 0.12 eV per atom below measured enthalpies on average without the coupling, and 0.03 below with it.", "The hull is built from a list of measured and predicted phases of these elements, in the same method. Most of those were relaxed by a learned potential and then loosely by DFT, which in a few left the potential's cell as it was.", "Without spin–orbit coupling, which lowers free atoms of Tl, Pb, Bi and Po, the cohesive energy is too high.", "Our list of phases has no other structure of this formula, so none was compared.", "Its two gaps alone don't show whether spin–orbit coupling has inverted the bands.", "Without spin–orbit coupling, the gap in r²SCAN+rVV10 of a compound of Pb, Bi or Po can be far wider than the real one, as it is in PbTe and Bi₂Te₃.", "With spin–orbit coupling a gap in r²SCAN+rVV10 is usually too narrow, unless the bands are inverted, so it needn't be nearer the real one than the gap without."], "caution": "Some of these results are doubtful; see the notes after them.", "structure": {"cell": {"a": 4.374, "c": 24.795}, "sites": [["Pb", "3a", 0, 0, 0], ["In", "3a", 0, 0, 0.1946], ["Se", "3a", 0, 0, 0.6011], ["I", "3a", 0, 0, 0.421]], "relaxed_in": "r²SCAN+rVV10", "before_relaxation": {"source": "a calculated one from the Alexandria database", "space_group": "R3m", "cell": {"a": 4.467, "c": 24.804}, "sites": [["Pb", "3a", 0, 0, 0], ["In", "3a", 0, 0, 0.1944], ["Se", "3a", 0, 0, 0.6021], ["I", "3a", 0, 0, 0.4218]]}}, "values": {"formation_energy_eV_per_atom": -0.539, "energy_above_hull_meV_per_atom": 66, "cohesive_energy_eV_per_atom": 3.02, "band_gap_eV": 0.54, "gap_is_direct": false, "least_direct_gap_eV": 0.83, "density_g_per_cm3": 6.4, "volume_Å3_per_atom": 34.24, "magnetic_order": "none", "formation_energy_with_spin_orbit_eV_per_atom": -0.481, "band_gap_with_spin_orbit_eV": 0.24, "least_direct_gap_with_spin_orbit_eV": 0.43, "dimensions_of_bonding": 3, "is_polar": true, "nearest_neighbours_Å": {"Pb–Se": 3.0, "In–Se": 3.11, "Pb–I": 3.33}, "neighbours": {"Pb": "3 Se at 3.00 Å and 3 I at 3.33 Å [PbSe₃I₃ octahedron, angles 82 to 93°]", "In": "3 Se at 3.11 Å and 3 I at 3.66 Å [InSe₃I₃ trigonal prism]", "Se": "3 Pb at 3.00 Å and 3 In at 3.11 Å", "I": "3 Pb at 3.33 Å and 3 In at 3.66 Å"}, "lowest_mixture_of_other_formulas": [{"formula": "PbI2", "space_group": "P6_3mc", "share_of_atoms": 0.375, "formation_energy_eV_per_atom": -0.732, "structure_is_from": "the Materials Project"}, {"formula": "InSe", "space_group": "R3m", "share_of_atoms": 0.25, "formation_energy_eV_per_atom": -0.654, "structure_is_from": "the Materials Project"}, {"formula": "PbSe", "space_group": "Fm-3m", "share_of_atoms": 0.25, "formation_energy_eV_per_atom": -0.669, "structure_is_from": "the Materials Project"}, {"formula": "In", "share_of_atoms": 0.125}], "energy_above_that_mixture_meV_per_atom": 66}, "notes_on_the_results": {"notes": ["With a gap as narrow as this crystal's, r²SCAN+rVV10 can put the wrong valley lowest, as it does in Ge.", "Through its 3 Se and 3 I, Pb shares a face with 1 In, edges with 6 Pb and 3 In, and corners with 9 In. Through its 3 Se and 3 I, In shares a face with 1 Pb, edges with 3 Pb and 6 In, and corners with 9 Pb.", "The formation energy is relative to fcc Pb, fcc In, trigonal Se and solid I₂.", "No moments survive from a start with parallel spins.", "The band gap is indirect, from Γ to a point near k = (0.49, 0, 0.7). The least direct gap lies at Γ. Here k is in the reciprocal axes of the conventional cell."], "on_the_method": {"known_error": "On compounds with a large volume per atom in our tests, it missed measured formation enthalpies by 0.06 eV per atom and volumes by 1.7% on average. Its competing phases and elements may have used any of our builds. Put on one zero, their energies agreed within 0.13 meV per atom in nine of ten, but about one magnetic run in fifty ended in another state."}}, "run_times": {"relaxation_and_ground_state": ["The learned potential PET-MAD, first guess at the structure, which DFT may not use (4 atoms): 10 s on 4 vCPUs (AMD EPYC).", "r²SCAN+rVV10 single point, 2 runs (4 atoms): 5 s (64 k-points, spin-polarised) and 5 s (100 k-points) on 4 vCPUs (AMD EPYC).", "r²SCAN+rVV10 relaxation, 2 runs (4 atoms): 13 s (196 k-points, 6 steps) and 14 s (338 k-points, 3 steps) on 4 vCPUs (AMD EPYC).", "r²SCAN+rVV10 single point with band energies, 3 runs (4 atoms, 196 k-points): from 7 s (bands at 8 k-points) to 13 s (bands at 11 k-points) on 4 vCPUs, summing to 31 s.", "r²SCAN+rVV10+SOC single point with band energies (4 atoms, 100 k-points, bands at 10 k-points): 22 s on 4 vCPUs (Intel Xeon).", "r²SCAN+rVV10+SOC single point with band energies (4 atoms, 100 k-points, with a search for the band edges over many further k-points): 10 s on 16 vCPUs (Intel Xeon).", "Together these used 9.3 vCPU-minutes."]}}